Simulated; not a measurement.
{"formula": "C14H8O2N2Br2", "space_group": "P-1", "property": "refractive index and optical absorption", "method": {"name": "r²SCAN+rVV10 by independent particles, moved to HSE06's gap, without excitons, local fields, phonons or spin–orbit coupling", "program": "dft", "known_error": "In our tests on three crystals of molecules or rare-gas atoms the refractive index was 6 to 9% too high, partly because their relaxed cells are denser than the measured ones."}, "notes": ["Local fields, which are strong in a molecule or a molecular ion, would lower the index most along its bonds, and can halve the birefringence, though they hardly changed a carbonate's.", "The onsets rest on HSE06's gap, which is too narrow in such crystals, and leave out excitons, which lower a real edge and so take back much of that error, or reverse it. In our two tests, that gap lay 0.3 and 0.4 eV above the measured edge of absorption.", "Coordinates of k are in the reciprocal axes of the conventional cell."], "caution": "Some of these results are doubtful; see the notes after them.", "structure": {"cell": {"a": 4.344, "b": 6.149, "c": 11.777, "alpha": 94.51, "beta": 99.5, "gamma": 102.32}, "sites": [["C", "2i", 0.0363, 0.0188, 0.3198], ["C", "2i", 0.0346, 0.9402, 0.8837], ["C", "2i", 0.0722, 0.8726, 0.7728], ["C", "2i", 0.1195, 0.8846, 0.0958], ["C", "2i", 0.164, 0.8218, 0.9792], ["C", "2i", 0.1811, 0.8447, 0.3007], ["C", "2i", 0.2354, 0.7723, 0.1899], ["H", "2i", 0.0042, 0.0699, 0.4064], ["H", "2i", 0.1892, 0.7365, 0.7595], ["H", "2i", 0.4284, 0.5611, 0.0964], ["H", "2i", 0.4571, 0.5297, 0.244], ["O", "2i", 0.3105, 0.6761, 0.9569], ["N", "2i", 0.3898, 0.6091, 0.176], ["Br", "2i", 0.315, 0.6935, 0.4283]], "relaxed_in": "r²SCAN+rVV10", "starting_structure": "a measured one from the Crystallography Open Database"}, "values": {"refractive_index_at_long_wavelengths": 2.07, "electronic_permittivity": 4.27, "refractive_index_at_589_nm": 2.57, "refractive_index_at_589_nm_by_polarisation": {"at 42° from a": 1.59, "at 39° from b": 2.33, "at 24° from c": 3.44}, "birefringence_at_long_wavelengths": 0.842, "birefringence_at_589_nm": 1.845, "abbe_number": null, "onset_of_direct_absorption_at_1_per_μm_eV": 2.25, "onset_above_band_gap_eV": 0.79, "onset_of_direct_absorption_at_10_per_μm_eV": 2.26, "direct_absorption_at_589_nm_per_μm": 0, "efficiency_of_an_ideal_solar_cell_0.5_μm_thick_by_direct_absorption_percent": 7.9}, "ground_state": {"method": "r²SCAN+rVV10", "program": "dft", "energy_above_hull_meV_per_atom": 276, "magnetic_order": "none"}, "notes_on_the_results": {"notes": ["Every transition is moved up by 0.62 eV, which makes the least direct gap 2.25 eV, as in HSE06. The band gap in HSE06 is 1.47 eV, and without phonons nothing is absorbed between the two.", "The transition across r²SCAN+rVV10's least direct gap, at a point near k = (−0.42, 0.04, 0.25), is weak: its Kane energy 2|p|²/m is 0.54 eV, as a mean over polarisations. The first transition at that point whose mean Kane energy is 1 eV or more lies 2.36 eV higher. But absorption is strong just above that gap, so the transition across the least direct gap doesn't describe the edge.", "Some polarisation reaches 1 per μm at 2.25 eV, but from 2.89 to 3.22 eV none does, and only at 3.89 eV do they all. The first polarisation lies at 16° from c and the last at 44° from a, 63° apart. In between, the strongest absorption falls back to 0.05 per μm, at 3.05 eV.", "Up to 9 eV, the mean ε₂, smoothed by 0.1 eV, has 5 peaks, of which the lowest in energy and the most prominent are 5.4 at 2.4 eV, 3.7 at 3.9 eV, 5.1 at 5.1 eV and 2.6 at 6.7 eV.", "The mean index doesn't rise from 656 nm to 486, where it is 2.34 and 2.13, so it has no Abbe number.", "Sunlight (AM1.5G) offers 30.2 mA/cm² above the band gap of 1.47 eV, of which a film 500 nm thick on a mirror, with no reflection at its front, absorbs 7.6 by direct transitions. With only the radiative loss of a perfect absorber with that gap, a film's efficiency would be 7.9%. With so indirect a gap a real film also absorbs with a phonon's help, as silicon does, and could be far more efficient.", "A weaker band lies below the main absorption, and the onset at 1 per μm may be either's.", "The remaining notes are on the crystal's structure and ground state.", "In our tests on crystals of molecules, so narrow a gap in r²SCAN+rVV10 was typically 25 to 40% narrower than HSE06's, which may itself be too narrow."]}, "run_times": {"this_property": ["HSE06 single point with band energies (28 atoms, 48 k-points, bands at 1 k-point): 25 s on 32 vCPUs (Intel Xeon).", "r²SCAN+rVV10 single point with independent-particle optics (28 atoms, 128 k-points, 122 bands, k·p interpolation between the k-points): 18 s on 16 vCPUs (AMD EPYC).", "r²SCAN+rVV10 single point with independent-particle optics (28 atoms, 128 k-points, 1 k-point for the optics, 38 empty bands): 48 s on 16 vCPUs (Intel Xeon).", "Together these used 31 vCPU-minutes."]}}